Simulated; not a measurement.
{"reaction": "[Ce(HO₂)₂(H₂O)₅]²⁺ ⇌ [Ce(HO₂)(O₂)(H₂O)₅]⁺ + H⁺", "what": "Loss of a proton from Ce(IV) with 2 × peroxide, at a net charge of +2", "ligand": {"name": "peroxide", "as_a_neutral_molecule": "H₂O₂", "SMILES_without_its_movable_protons,_and_with_its_donors_numbered": "[O-:1][O-:2]"}, "about": "An equilibrium in water at 25 °C and infinite dilution, of the sort that decides what wet etches, cleans and polishes dissolve and keep in solution. A complex here has one central atom, and is given in its lowest form found, with whatever number of bound waters that has. Ions and ligands are crossed to fill series, so many of these species would really precipitate, polymerise or react further, or form too slowly to be seen, and none of that is considered.", "series": ["Loss of a proton from M(IV) with 2 × peroxide, at a net charge of +2", "Loss of a proton from Ce(IV) with 2 × L, at a net charge of +2", "Loss of a proton from Ce(IV) with n × peroxide, at a net charge of +4 − n", "Loss of a proton from Ce(IV) with 2 × peroxide, at a net charge of q"], "method": {"solvent": "There are two models of the water, both inside a continuum. The fuller one gives each solute 12 explicit outer waters, beyond any that are bound to its centre. The other has no outer waters. The continuum has no hydrogen bonds, and hydrates small or highly charged ions too weakly, so without outer waters a reaction that neutralises charge is often too favourable by many powers of ten.", "structures": "The learned potential OrbMol-v2, with a cheap continuum and corrections from DFT, searched the number of bound waters, the donors, the protons' places, the shape and the conformation. The lowest forms were then relaxed in B3LYP-D4 by PySCF, in C-PCM water with SMD's radii, with def2-SVP on H to F, def2-TZVP on heavier atoms (less the main groups' f functions), and diffuse functions on N, chalcogens and halogens. They were ranked by their free energy in ωB97M-V, the main method, less 8 kJ/mol for each bound water, which is our estimate of its gain from outer waters. The lowest was given outer waters, as were any close second and any likely form with one or two more bound waters, which may last only among outer ones. The lowest of those was then taken, by that method and the potential's vibrations, or by DFT's own where those were in doubt. It's used in every method. The model with no outer waters uses the form from which that cluster was begun, which needn't be its own lowest. Except under its clusters, a species is described below as it is with no outer waters.", "outer_waters": "The learned potential searched about 250 arrangements of the outer waters on that form, and B3LYP-D4 relaxed the whole of the likeliest cluster in which the solute keeps its protons and ligands. Its vibrations are from one-sided differences of DFT's forces, less the potential's estimate of their anharmonic error. A solute X has the chemical potential of X(H₂O)₁₂, less that of (H₂O)₁₂ at a twelfth of the liquid's concentration. One minimum so stands for the liquid's many arrangements. Bound waters may come off as it relaxes, which leaves more than 12 outer ones, and those further ones are subtracted at water's own chemical potential. The solute's conformation isn't searched again among the waters, so it may keep an inner hydrogen bond that they would really open. A free ligand, or an ion with only water's ligands, usually has the mean of two or three independent searches. Any CCSD(T) value with outer waters is ωB97M-V's, plus what CCSD(T) changes in the reaction without them, in which each proton is for this counted as H₃O⁺ less H₂O. There is none if a species has another form among the waters.", "free_energies": "All methods share the terms for nuclear motion: a rigid rotor with B3LYP-D4's unscaled harmonic vibrations, from differences of its forces, with Grimme's free-rotor entropy for modes under about 100 cm⁻¹. Small imaginary wavenumbers, which waters' nearly free turns often give, count as real. The terms include the spin's multiplicity and the symmetry number, which for a complex and its clusters is that of its donors on the nearest ideal polyhedron, halved if it's chiral and its ligand isn't. A linear complex has the whole molecule's, if that is larger. Other forms, conformers and orbital degeneracy aren't counted. Solutes are at 1 mol/L, and water is the pure liquid.", "stand_ins": "So it searched again, with a closed-shell element standing in for the centre, for the forms and outer waters of [Ce(HO₂)₂(H₂O)₅]²⁺, and for the forms and outer waters of [Ce(HO₂)(O₂)(H₂O)₅]⁺. DFT relaxed both results with the real element, and the second was taken if it was clearly lower or a new form.", "energies": "Final energies are single points by PySCF, in the def2-TZVPD basis with density fitting, in SMD's continuum of water at 25 °C, with SMD18's radii for Br and I and at least 2 Å for each metal. Elements past Kr have def2's scalar-relativistic core potentials, and there is no other relativity, no spin–orbit coupling and no counterpoise correction. The second continuum is C-PCM, with 1.2 times the van der Waals radii (1.32 Å for H, and at least 2.4 Å for metals) and no surface tensions. The values in a vacuum are on the same structures. There most ions with two or more negative charges don't bind their last electrons, which only the basis holds in. Ce has def2-TZVP, with no diffuse functions.", "water": "With outer waters, a water molecule's chemical potential is the step from (H₂O)₁₂ to (H₂O)₁₃, by the means of about 16 searches of each. Without them, it's that of one molecule in the continuum, at 55.34 mol/L.", "protons": "With outer waters, the proton's chemical potential is calculated, as the step from (H₂O)₁₂ to H⁺(H₂O)₁₂. Without them it isn't calculated: its hydration free energy is −1112.5 kJ/mol, which Tissandier and colleagues derived from measurements (as given by Kelly, Cramer and Truhlar, J. Phys. Chem. B 111, 408).", "properties": "Charges, spins and Wiberg's bond orders are of ωB97M-V's orbitals in SMD, in intrinsic atomic orbitals that are built on the free atoms' Hartree–Fock orbitals. The frontier levels are that calculation's too, where the lowest empty one is often a diffuse state, and the dipole is about the centre of mass.", "tests": "Of 464 species that were searched again with twice the starts, 13 came out over 14 kJ/mol lower with outer waters, which is 2.5 powers of ten in a constant, and 13 as much higher. The largest fall was 25 kJ/mol. Of 925 searches of outer waters on ions that had several, 1 ended over 25 kJ/mol above their middle one, or the lower of two. Such a stray is left out, but wouldn't be noticed in a complex with a ligand, which nearly always has only one. In 189 reactions with no outer waters, ωB97M-V/def2-QZVPPD was 2.9 kJ/mol from the main method on average (4.2% of their free energies' mean size). In 189 reactions with no outer waters, ωB97M-V by Psi4 was 0.9 kJ/mol from the main method on average (1.3% of their free energies' mean size).", "runs": "The runs below include those on rival forms, whose warnings needn't apply to the forms that are used."}, "results": [{"model": "with 12 outer waters", "equation": "[Ce(HO₂)₂(H₂O)₅]²⁺ ⇌ [Ce(HO₂)(O₂)(H₂O)₅]⁺ + H⁺", "known_error": "Against 183 pKa values of complexes and oxoacids that were measured, or follow from measured constants, ωB97M-V's values with 12 outer waters were 1.6 powers of ten off on average (26% of their mean size), with a mean error of −0.3. The other methods' average misses were: PBE0-D3(BJ) 2.2, r²SCAN-D4 2.6, CCSD(T) 2.1 (on 81). Between like-charged cases that differ only in the ion or the ligand, the 1548 changes were off by 55% of their measured mean size, and 90% of the 1221 of a power of ten or more had the right sign. Within one oxidation state, the 563 changes were off by 80% of their measured mean size, and 85% of the 362 of a power of ten or more had the right sign. The check of ωB97M-V, whose marks were 2 powers of ten, 50% and 85%, was missed. For the 27 with this case's charges, the mean error was −0.4, with a standard deviation of 1.6. Too few have this ion or this ligand to give an error for those.", "scatter": "Independent searches of one solute's outer waters scatter by about 6 kJ/mol, which here is a standard deviation of about 1.4 in the value.", "pKa": {"ωB97M-V": 0.9, "PBE0-D3(BJ)": -0.3, "r²SCAN-D4": -1.3}, "agreement": "The 3 methods differ in sign, and span 2.2. They share the structures and the model of the water, whose errors aren't in that spread."}, {"model": "with no outer waters", "equation": "[Ce(HO₂)₂(H₂O)₅]²⁺ ⇌ [Ce(HO₂)(O₂)(H₂O)₅]⁺ + H⁺", "known_error": "Against 184 pKa values of complexes and oxoacids that were measured, or follow from measured constants, ωB97M-V's values with no outer waters were 3.7 powers of ten off on average (61% of their mean size), with a mean error of −1.6. The other methods' average misses were: PBE0-D3(BJ) 3.7, r²SCAN-D4 3.6, LC-ωPBE-D3(BJ) 3.8, CCSD(T) 4.3 (on 98). Between like-charged cases that differ only in the ion or the ligand, the 1583 changes were off by 91% of their measured mean size, and 87% of the 1256 of a power of ten or more had the right sign. Within one oxidation state, the 564 changes were off by 118% of their measured mean size, and 85% of the 363 of a power of ten or more had the right sign. The check of ωB97M-V, whose marks were 2 powers of ten, 50% and 85%, was missed. For the 27 with this case's charges, the mean error was −3.1, with a standard deviation of 2.6. Too few have this ion or this ligand to give an error for those.", "pKa": {"ωB97M-V": -3.0, "PBE0-D3(BJ)": -1.0, "r²SCAN-D4": -2.5, "LC-ωPBE-D3(BJ)": -1.3}, "agreement": "The 4 methods agree in sign, and span 2.0, or 67% of ωB97M-V's value. They share the structures and the model of the water, whose errors aren't in that spread.", "in_another_continuum": {"ωB97M-V in C-PCM": -9.3}}], "free_energy's_parts_kJ_per_mol": {"ωB97M-V energy in a vacuum": 595.9, "ωB97M-V SMD solvation": 558.0, "the protons' cited hydration": -1112.5, "B3LYP-D4 nuclear motion, with spin and symmetry": -58.7, "total with no outer waters": -17.3, "ωB97M-V change to the model with outer waters": 22.4, "total with 12 outer waters": 5.1}, "species": [{"species": "[Ce(HO₂)₂(H₂O)₅]²⁺", "spin": "singlet", "coordination_number": 9, "shape": "distorted tricapped trigonal prismatic", "bonds_to_the_centre": [{"donor": "O of HO₂", "B3LYP-D4_lengths_Å": [2.183, 2.189], "ωB97M-V_bond_orders": [0.94, 0.94]}, {"donor": "OH of HO₂", "B3LYP-D4_lengths_Å": [2.477, 2.503], "ωB97M-V_bond_orders": [0.35, 0.35]}, {"donor": "H₂O", "B3LYP-D4_lengths_Å": [2.486, 2.504, 2.523, 2.54, 2.549], "ωB97M-V_bond_orders": [0.38, 0.37, 0.35, 0.34, 0.33]}], "ωB97M-V_charges_e": {"Ce": 1.38, "HO₂, on average": -0.21, "H₂O, on average": 0.21}, "the_ligands'_movable_protons_are_on": {"O, bound to the centre": 2}, "most_positive_proton": {"on": "O", "ωB97M-V_charge_e": 0.439, "B3LYP-D4_bond_length_Å": 0.971}, "ωB97M-V_levels_eV": {"highest filled": -10.658, "lowest empty": -1.607}, "ωB97M-V_dipole_D": 16.43, "ωB97M-V_SMD_solvation_energy_kJ_per_mol": -1018.0, "B3LYP-D4_zero_point_energy_kJ_per_mol": 405.0, "symmetry_number": 0.5, "searched": {"relaxations by the learned potential": 672, "constitutions ranked by DFT": 118, "forms that DFT began to relax": 22}, "other_forms": [{"form": "[Ce(HO₂)₂(H₂O)₆]²⁺", "spin": "singlet", "shape": "bicapped square antiprismatic", "donors": {"OH of HO₂": 2, "O of HO₂": 2, "H₂O": 6}, "the_ligands'_movable_protons_are_on": {"O, bound to the centre": 2}, "free_energy_above_it_with_no_outer_waters_kJ_per_mol": {"ωB97M-V": 1.8, "PBE0-D3(BJ)": 7.7, "r²SCAN-D4": -0.8, "LC-ωPBE-D3(BJ)": 9.9}}, {"form": "[Ce(HO₂)₂(H₂O)₄]²⁺", "spin": "singlet", "shape": "dodecahedral", "donors": {"OH of HO₂": 2, "O of HO₂": 2, "H₂O": 4}, "the_ligands'_movable_protons_are_on": {"O, bound to the centre": 2}, "free_energy_above_it_with_no_outer_waters_kJ_per_mol": {"ωB97M-V": 1.8, "PBE0-D3(BJ)": -4.1, "r²SCAN-D4": 4.3, "LC-ωPBE-D3(BJ)": -5.8}}], "B3LYP-D4_harmonic_wavenumbers_cm⁻¹": "54 61 78 81 93 103 106 112 123 125 130 136 150 162 169 182 190 216 225 234 238 248 258 264 275 298 308 323 326 409 429 447 454 467 473 477 550 606 610 917 937 1317 1336 1556 1560 1560 1570 1571 3658 3663 3744 3747 3749 3749 3751 3825 3826 3829 3830 3832", "B3LYP-D4_atoms_Å": "Ce 0.000 0.000 0.000; O -1.223 -1.629 0.803; O -2.327 -0.755 0.528; O 1.767 -1.340 1.104; O 1.949 -0.947 -0.266; O -0.378 0.697 2.395; O -0.891 -1.092 -2.069; O 1.543 1.867 0.766; O 1.049 0.959 -2.116; O -1.364 2.018 -0.497; H -2.598 -0.423 1.407; H 2.360 -0.746 1.607; H 0.352 1.190 2.803; H -0.602 -0.013 3.018; H -0.831 -0.626 -2.919; H -1.777 -1.486 -2.037; H 2.352 1.979 0.240; H 1.132 2.746 0.801; H 1.925 1.361 -2.001; H 0.507 1.638 -2.550; H -2.180 2.154 0.012; H -0.913 2.878 -0.520", "forms_compared_with_outer_waters": {"about": "Each is from its own search, and as DFT left it. Their free energies are by ωB97M-V and the learned potential's vibrations, and are unsure by about 10 kJ/mol. ", "forms": [{"form": "[Ce(HO₂)₂(H₂O)₅]²⁺", "spin": "singlet", "shape": "tricapped trigonal prismatic", "donors": {"O of HO₂": 2, "OH of HO₂": 2, "H₂O": 5}, "the_ligands'_movable_protons_are_on": {"O, bound to the centre": 2}, "free_energy_kJ_per_mol": 0}, {"form": "[Ce(HO₂)₂(H₂O)₆]²⁺", "spin": "singlet", "shape": "bicapped square antiprismatic", "donors": {"OH of HO₂": 2, "O of HO₂": 2, "H₂O": 6}, "the_ligands'_movable_protons_are_on": {"O, bound to the centre": 2}, "free_energy_kJ_per_mol": 22}]}, "its_clusters_with_outer_waters": [{"hydrogen_bonds_given_to_the_outer_waters": 11, "hydrogen_bonds_taken_from_them": 3, "ωB97M-V_charge_on_them_e": 0.73, "B3LYP-D4_bonds_to_the_centre_Å": {"O of HO₂": [2.19, 2.2], "OH of HO₂": [2.459, 2.472], "H₂O": [2.486, 2.514, 2.534, 2.541, 2.543]}, "ωB97M-V_chemical_potential_less_that_with_no_outer_waters_kJ_per_mol": -33.0}], "the_first_cluster's_B3LYP-D4_atoms_Å": "Ce 0.000 0.000 0.000; O -1.351 -1.315 1.133; O -2.351 -0.403 0.650; O 1.429 -1.807 0.861; O 1.619 -1.387 -0.502; O -0.069 0.976 2.338; O -1.222 -1.282 -1.784; O 2.027 1.470 0.430; O 0.868 0.623 -2.308; O -1.016 2.220 -0.468; H -2.594 0.142 1.458; H 2.204 -1.364 1.359; H 0.351 1.875 2.401; H -1.001 1.081 2.637; H -0.667 -1.427 -2.564; H -2.046 -0.824 -2.121; H 2.492 1.814 -0.367; H 1.900 2.225 1.057; H 1.668 1.195 -2.300; H 0.178 1.119 -2.801; H -1.831 2.530 0.008; H -0.401 2.994 -0.535; O 1.866 0.166 4.261; H 2.166 1.058 4.539; H 1.088 0.345 3.691; O 1.394 3.204 2.394; H 0.961 4.082 2.261; H 1.868 3.215 3.255; O -2.770 1.200 2.709; H -3.097 1.967 2.176; H -3.416 1.032 3.410; O 3.318 -0.454 2.016; H 3.080 0.320 1.460; H 2.902 -0.250 2.892; O -3.325 0.057 -2.757; H -2.775 0.815 -3.055; H -3.891 0.425 -2.043; O 0.152 5.522 1.662; H -0.800 5.498 1.846; H 0.238 5.235 0.725; O 3.136 2.175 -1.976; H 3.152 3.079 -2.327; H 3.994 1.789 -2.214; O -1.394 1.991 -3.195; H -1.390 2.232 -2.240; H -1.418 2.828 -3.684; O 0.629 4.348 -0.810; H 0.467 4.791 -1.658; H 1.559 4.070 -0.841; O -3.342 2.915 0.726; H -3.991 2.385 0.200; H -3.657 3.831 0.710; O -4.911 1.170 -0.696; H -5.172 0.461 -0.085; H -5.748 1.513 -1.049; O 2.690 2.820 4.817; H 3.648 2.972 4.849; H 2.341 3.243 5.617"}, {"species": "[Ce(HO₂)(O₂)(H₂O)₅]⁺", "spin": "singlet", "coordination_number": 9, "shape": "irregular, and nearest to capped square antiprismatic", "bonds_to_the_centre": [{"donor": "O of O₂", "B3LYP-D4_lengths_Å": [2.167, 2.168], "ωB97M-V_bond_orders": [0.97, 0.95]}, {"donor": "O of HO₂", "B3LYP-D4_lengths_Å": [2.257], "ωB97M-V_bond_orders": [0.79]}, {"donor": "OH of HO₂", "B3LYP-D4_lengths_Å": [2.549], "ωB97M-V_bond_orders": [0.29]}, {"donor": "H₂O", "B3LYP-D4_lengths_Å": [2.544, 2.568, 2.57, 2.576, 2.581], "ωB97M-V_bond_orders": [0.33, 0.31, 0.3, 0.3, 0.3]}], "ωB97M-V_charges_e": {"Ce": 1.24, "O₂": -0.79, "HO₂": -0.35, "H₂O, on average": 0.18}, "the_ligands'_movable_protons_are_on": {"O, bound to the centre": 1}, "most_positive_proton": {"on": "O", "ωB97M-V_charge_e": 0.431, "B3LYP-D4_bond_length_Å": 0.971}, "ωB97M-V_levels_eV": {"highest filled": -8.957, "lowest empty": -0.464}, "ωB97M-V_dipole_D": 13.4, "ωB97M-V_SMD_solvation_energy_kJ_per_mol": -459.9, "B3LYP-D4_zero_point_energy_kJ_per_mol": 366.6, "symmetry_number": 1, "searched": {"relaxations by the learned potential": 704, "constitutions ranked by DFT": 113, "forms that DFT began to relax": 22}, "other_forms": [{"form": "[Ce(HO₂)(O₂)(H₂O)₄]⁺", "spin": "singlet", "shape": "dodecahedral", "donors": {"O of O₂": 2, "OH of HO₂": 1, "O of HO₂": 1, "H₂O": 4}, "the_ligands'_movable_protons_are_on": {"O, bound to the centre": 1}, "free_energy_above_it_with_no_outer_waters_kJ_per_mol": {"ωB97M-V": -2.0, "PBE0-D3(BJ)": -8.4, "r²SCAN-D4": -1.0, "LC-ωPBE-D3(BJ)": -8.2}}, {"form": "[Ce(HO₂)(O₂)(H₂O)₃]⁺", "spin": "singlet", "shape": "capped trigonal prismatic", "donors": {"O of O₂": 2, "OH of HO₂": 1, "O of HO₂": 1, "H₂O": 3}, "the_ligands'_movable_protons_are_on": {"O, bound to the centre": 1}, "free_energy_above_it_with_no_outer_waters_kJ_per_mol": {"ωB97M-V": 6.2, "PBE0-D3(BJ)": -5.9, "r²SCAN-D4": 7.9, "LC-ωPBE-D3(BJ)": -7.2}}], "B3LYP-D4_harmonic_wavenumbers_cm⁻¹": "48 52 73 77 89 93 98 106 110 113 118 121 128 129 135 138 143 177 208 211 226 230 247 257 284 295 300 310 325 377 394 416 420 423 435 442 443 502 905 928 1302 1556 1560 1562 1565 1573 3690 3752 3754 3756 3757 3760 3832 3833 3834 3838 3842", "B3LYP-D4_atoms_Å": "Ce 0.000 0.000 0.000; O -1.203 1.803 0.016; O 0.076 2.076 0.622; O 1.358 -1.779 -0.294; O 0.125 -2.533 -0.252; O -0.673 -0.296 -2.461; O 1.818 0.916 -1.586; O 2.062 0.320 1.501; O -0.682 -0.715 2.344; O -2.430 -0.844 -0.127; H 0.124 -2.935 0.637; H -1.424 -0.903 -2.568; H 0.014 -0.629 -3.060; H 2.345 0.231 -2.027; H 2.464 1.480 -1.131; H 1.969 0.929 2.250; H 2.452 -0.490 1.867; H 0.042 -1.011 2.919; H -1.359 -1.409 2.397; H -3.066 -0.363 0.425; H -2.557 -1.782 0.087", "forms_compared_with_outer_waters": {"about": "Each is from its own search, and as DFT left it. Their free energies are by ωB97M-V and the learned potential's vibrations, and are unsure by about 10 kJ/mol. ", "forms": [{"form": "[Ce(HO₂)(O₂)(H₂O)₅]⁺", "spin": "singlet", "shape": "capped square antiprismatic", "donors": {"O of O₂": 2, "O of HO₂": 1, "OH of HO₂": 1, "H₂O": 5}, "the_ligands'_movable_protons_are_on": {"O, bound to the centre": 1}, "free_energy_kJ_per_mol": 0}, {"form": "[Ce(HO₂)(O₂)(H₂O)₄]⁺", "spin": "singlet", "shape": "dodecahedral", "donors": {"O of O₂": 2, "OH of HO₂": 1, "O of HO₂": 1, "H₂O": 4}, "the_ligands'_movable_protons_are_on": {"O, bound to the centre": 1}, "free_energy_kJ_per_mol": 0}]}, "its_clusters_with_outer_waters": [{"hydrogen_bonds_given_to_the_outer_waters": 11, "hydrogen_bonds_taken_from_them": 7, "ωB97M-V_charge_on_them_e": 0.32, "B3LYP-D4_bonds_to_the_centre_Å": {"O of O₂": [2.194, 2.205], "O of HO₂": [2.308], "OH of HO₂": [2.551], "H₂O": [2.499, 2.509, 2.51, 2.588, 2.611]}, "ωB97M-V_chemical_potential_less_that_with_no_outer_waters_kJ_per_mol": -17.7}], "the_first_cluster's_B3LYP-D4_atoms_Å": "Ce 0.000 0.000 0.000; O -1.032 1.921 -0.331; O 0.150 2.141 0.455; O 1.199 -1.958 -0.234; O -0.089 -2.549 0.008; O -0.962 -0.530 -2.256; O 1.572 0.695 -1.814; O 2.254 0.436 1.245; O -0.386 -0.307 2.461; O -2.471 -0.655 0.405; H -0.068 -2.824 0.972; H -1.801 -1.040 -2.318; H -0.342 -0.861 -2.944; H 1.558 0.132 -2.622; H 2.523 0.773 -1.541; H 2.075 0.897 2.096; H 2.654 -0.429 1.498; H 0.238 0.200 3.029; H -0.299 -1.257 2.702; H -2.892 0.129 0.834; H -2.641 -1.434 0.986; O 3.244 -2.126 1.483; H 2.428 -2.302 0.952; H 3.204 -2.713 2.252; O 2.587 -2.873 -2.339; H 2.529 -3.835 -2.441; H 2.008 -2.646 -1.562; O 4.090 0.866 -0.814; H 3.621 0.884 0.047; H 4.407 -0.067 -0.885; O 4.785 -1.834 -0.877; H 4.123 -2.236 -1.481; H 4.423 -2.025 0.014; O -0.277 3.439 2.783; H -1.191 3.306 3.077; H -0.220 2.990 1.899; O 1.179 -1.123 -3.847; H 1.377 -1.054 -4.793; H 1.730 -1.861 -3.486; O 1.356 1.454 3.636; H 1.767 1.522 4.510; H 0.797 2.262 3.508; O -2.387 -4.117 -0.791; H -2.835 -3.404 -1.299; H -1.458 -3.821 -0.762; O -3.224 1.824 1.271; H -2.413 2.018 0.735; H -2.966 1.998 2.189; O -3.373 -1.771 -1.910; H -3.296 -1.273 -1.061; H -4.204 -1.493 -2.323; O -2.907 -3.072 1.690; H -3.763 -3.318 2.071; H -2.827 -3.568 0.834; O -0.384 -3.045 2.591; H -1.352 -3.217 2.480; H -0.017 -3.772 3.116"}], "run_times": ["a search by a learned potential (OrbMol-v2, with a cheap continuum), with single points by B3LYP-D4 in C-PCM water in PySCF, 3 runs (3 to 31 atoms): 18 to 996 s each on 8 vCPUs (AMD EPYC).", "relaxation of the likeliest forms by B3LYP-D4 in C-PCM water, in PySCF, 7 runs (24 to 28 atoms): 553 to 2,330 s each on 16 vCPUs (AMD EPYC, Intel Xeon).", "a search by a learned potential (OrbMol-v2, with a cheap continuum), with single points and forces by B3LYP-D4 in C-PCM water in PySCF, 4 runs (24 to 28 atoms): 1,230 to 2,286 s each on 8 vCPUs (AMD EPYC, Intel Xeon).", "a search by a learned potential (OrbMol-v2, with a cheap continuum and a closed-shell stand-in for the centre), with single points and forces by B3LYP-D4 in C-PCM water in PySCF, 2 runs (27 to 28 atoms): 2,196 to 3,773 s each on 8 vCPUs (AMD EPYC, Intel Xeon).", "relaxation of the likeliest forms by B3LYP-D4 in C-PCM water, in PySCF (3 atoms): 17 s on 4 vCPUs (AMD EPYC).", "vibrations by B3LYP-D4 in C-PCM water, in PySCF (3 atoms): 5 s on 4 vCPUs (AMD EPYC).", "def2-TZVPD single points in PySCF, in four functionals in SMD water, and in ωB97M-V also in C-PCM and a vacuum, 11 runs (3 to 24 atoms): 11 to 1,606 s each on 4 vCPUs (AMD EPYC, Intel Xeon).", "def2-TZVPD single points in PySCF, in four functionals in SMD water, and in ωB97M-V also in C-PCM and a vacuum, 3 runs (25 to 28 atoms): 806 to 1,699 s each on 8 vCPUs (AMD EPYC, Intel Xeon).", "vibrations by B3LYP-D4 in C-PCM water, in PySCF, 6 runs (15 to 25 atoms): 354 to 1,469 s each on 16 vCPUs (AMD EPYC, Intel Xeon).", "a search of outer waters by a learned potential (OrbMol-v2, with a cheap continuum), 4 runs (54 to 61 atoms): 649 to 1,425 s each on 32 vCPUs (AMD EPYC, Intel Xeon).", "relaxation with outer waters by B3LYP-D4 in C-PCM water, in PySCF, 6 runs (57 to 61 atoms): 1,290 to 2,703 s each on 32 vCPUs (AMD EPYC, Intel Xeon).", "a search of outer waters by a learned potential (OrbMol-v2, with a cheap continuum), with a closed-shell stand-in for the centre, 4 runs (54 to 61 atoms): 923 to 1,920 s each on 32 vCPUs (AMD EPYC, Intel Xeon).", "def2-TZVPD single points in PySCF, in three functionals in SMD water, 4 runs (54 to 61 atoms): 1,217 to 1,840 s each on 32 vCPUs (AMD EPYC, Intel Xeon).", "vibrations with outer waters by B3LYP-D4 in C-PCM water, in PySCF, 6 runs (57 to 58 atoms): 1,900 to 5,178 s each on 32 vCPUs (AMD EPYC, Intel Xeon).", "relaxation with outer waters by B3LYP-D4 in C-PCM water, in PySCF, 2 runs (54 atoms): 1,505 to 1,993 s each on 16 vCPUs (AMD EPYC, Intel Xeon)."]}